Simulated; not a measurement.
{"formula": "AgCu2PS4", "space_group": "Pmn2_1", "property": "self-trapping of a carrier as a small polaron", "of": {"carrier": "hole"}, "method": {"name": "r²SCAN supercell at one k-point, searched from several distortions in PBEsol, with the carrier's self-interaction avoided by taking its energy from an orbital of the distorted, neutral cell and its forces from a run with a twentieth of it", "program": "VASP 6.6.1, with our DFT code for the permittivities", "known_error": "In 34 cases in oxides and halides, of which only three were free holes, it agreed with measurement on whether a carrier traps itself."}, "notes": ["A starting distortion around a single atom was calculated for Cu and S, and for no other element.", "Only a few of the crystal's bonds and sites were distorted, so a trap elsewhere isn't ruled out.", "The remaining notes are on the crystal's structure and ground state.", "r²SCAN puts Cu's and Ag's filled d levels too high, so such a compound's gap is typically 0.6 to 1.1 eV too narrow, and can close."], "values": {"trapping_energy_eV": 0.0}, "structure": {"cell": {"a": 7.634, "b": 6.267, "c": 6.176}, "sites": [["Ag", "2a", 0, 0.1481, 0], ["Cu", "4b", 0.2486, 0.3189, 0.501], ["P", "2a", 0, 0.813, 0.5087], ["S", "2a", 0, 0.1344, 0.5936], ["S", "2a", 0, 0.7789, 0.1741], ["S", "4b", 0.2204, 0.6624, 0.6334]], "relaxed_in": "r²SCAN", "starting_structure": "a calculated one from the Materials Project"}, "ground_state": {"method": "r²SCAN", "program": "our DFT code", "energy_above_hull_meV_per_atom": 0, "magnetic_order": "none"}, "notes_on_the_results": {"notes": ["The supercell has 64 atoms, and its images lie 11.6 Å apart. In that cell, at one mean-value k-point, away from Γ, VASP relaxed seven starting distortions with PBEsol, in which none bound the hole, and then the likeliest of them with r²SCAN. In r²SCAN, at that k-point, the undistorted cell's highest filled orbital is 57% on Cu, 35% on S and 8% on Ag, counting only what lies within spheres about the atoms.", "No self-trapped hole was found. From the likeliest starting structure it spread too far to count as localised in both functionals, even when the forces that it exerts on the atoms were artificially increased. So the trapping energy is given as 0. A large polaron, wider than the cell, isn't ruled out."]}, "run_times": {"this_property": ["Our DFT code, r²SCAN single point (16 atoms, 36 k-points): 14 s on 4 vCPUs (AMD EPYC).", "Our DFT code, r²SCAN DFPT Γ-point phonons, permittivity and Born charges with their ground state (16 atoms, 54 k-points, 54-point k-mesh for the density and further k-points of its own for the field's response): 81 s on 16 vCPUs (AMD EPYC)."]}}